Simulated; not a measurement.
{"formula": "Ca2Ir4Ga3Al", "space_group": "P-4m2", "property": "electric field gradients and quadrupole couplings", "method": {"name": "r²SCAN", "program": "dft", "known_error": "These runs use's own PAW data, which differ from the ground state's."}, "notes": ["The gradients are for atoms at rest. Vzz is the tensor's principal value of largest size. A coupling is the size of eQVzz/h, for the isotope's tabulated quadrupole moment Q (Stone, IAEA, INDC(NDS)-0833, 2021). A site's number counts its element's sites in the structure's order.", "Spin–orbit coupling is left out, which can move the gradients at and beside Ir. In our tests it moved some heavy elements' by next to nothing, and Bi's in Bi₂Se₃ by over half."], "caution": "Some of these results are doubtful; see the notes after them.", "structure": {"cell": {"a": 4.214, "c": 10.201}, "sites": [["Ca", "2g", 0, 0.5, 0.2374], ["Ir", "1a", 0, 0, 0], ["Ir", "1b", 0.5, 0.5, 0], ["Ir", "2g", 0, 0.5, 0.6294], ["Ga", "1c", 0.5, 0.5, 0.5], ["Ga", "2g", 0, 0.5, 0.8723], ["Al", "1d", 0, 0, 0.5]], "relaxed_in": "r²SCAN", "starting_structure": "a calculated one from the Alexandria database"}, "values": {"sites": {"Ca": {"Vzz_1e21_V_per_m2": -0.11, "asymmetry": 0.62, "isotope": "43Ca", "quadrupole_coupling_size_MHz": 0.108, "highest_NQR_line_MHz": 0.022}, "Ir1": {"Vzz_1e21_V_per_m2": 26.7, "asymmetry": 0.0, "Vzz_axis": "along c", "isotope": "191Ir", "quadrupole_coupling_size_MHz": 528, "highest_NQR_line_MHz": 264}, "Ir2": {"Vzz_1e21_V_per_m2": 26.5, "asymmetry": 0.0, "Vzz_axis": "along c", "isotope": "191Ir", "quadrupole_coupling_size_MHz": 522, "highest_NQR_line_MHz": 261}, "Ir3": {"Vzz_1e21_V_per_m2": -8.9, "asymmetry": 0.32, "Vzz_axis": "along c (towards a neighbouring Ga)", "isotope": "191Ir", "quadrupole_coupling_size_MHz": 176, "highest_NQR_line_MHz": 89.3}, "Ga1": {"Vzz_1e21_V_per_m2": 0.35, "asymmetry": 0.0, "isotope": "69Ga", "quadrupole_coupling_size_MHz": 1.45, "highest_NQR_line_MHz": 0.723}, "Ga2": {"Vzz_1e21_V_per_m2": -2.64, "asymmetry": 0.02, "isotope": "69Ga", "quadrupole_coupling_size_MHz": 10.9, "highest_NQR_line_MHz": 5.45}, "Al": {"Vzz_1e21_V_per_m2": -0.02}}}, "ground_state": {"method": "r²SCAN", "program": "dft", "energy_above_hull_meV_per_atom": 35, "magnetic_order": "none"}, "notes_on_the_results": {"notes": ["By Löwdin's projections in the DFT code, Ir1's d orbitals hold 8.17 electrons, and dxy + dx²−y² − (dxz + dyz)/2 − dz² is −0.16, with z along the axis of Vzz; Ir2's d orbitals hold 8.17 electrons, and dxy + dx²−y² − (dxz + dyz)/2 − dz² is −0.17, with z along the axis of Vzz; Ir3's d orbitals hold 8.30 electrons, and dxy + dx²−y² − (dxz + dyz)/2 − dz² is +0.06, with z along the axis of Vzz. These counts move charge from anions to cations, so they compare only between sites with like neighbours, and to about 0.03 electron. A positive imbalance makes Vzz more positive, but uneven p orbitals, which aren't counted, often outweigh it.", "The gradient at Ir1, Ir2 and Ir3 is less sure than the known error says.", "At Ca, Ga1, Ga2 and Al, a coarser mesh of k-points may change the gradient by up to a quarter, or by 0.04 × 10²¹ V/m² where it is small.", "At Al the asymmetry comes out as 0.00, and 27Al's coupling and highest NQR line as 0.055 and 0.017 MHz. Only Vzz is given as a value, and it shows only that the gradient is near zero, since in a metal so small a one may be mostly the k-mesh's noise."]}, "run_times": {"this_property": ["r²SCAN single point with electric field gradients (10 atoms, 2,250 k-points): 6.0 min on 4 vCPUs (Intel Xeon).", "r²SCAN single point with electric field gradients on a coarser k-mesh as a check (10 atoms, 1,024 k-points): 68 s on 4 vCPUs (Intel Xeon).", "r²SCAN single point (10 atoms, 486 k-points): 41 s on 4 vCPUs (AMD EPYC).", "Together these used 31 vCPU-minutes."]}}